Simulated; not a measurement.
{"fragment": "SiCl2F2", "formula": "SiCl2F2", "face": "Mo₅Si₃(110)", "about": "Part of a network of reactions for the thermal atomic layer deposition of Mo5Si3 on itself. The slab was cut from the crystal at rev-vdW-DF2's lattice (a = 9.661, c = 4.905 Å), and is 6.8 Å thick, with its lowest 39% of atoms held and Si outermost. In rev-vdW-DF2 it had the lowest surface energy of 18 endings of 3 low-index faces that aren't polar, each in its smallest cell, at chemical potentials midway between those of the film's equilibria with its two neighbouring solids. In rev-vdW-DF2's tests of this slab with Cl, CO and an adatom, a finer k-mesh than the energies' moved an energy of adsorption by up to 0.01 eV (0.7%), a wider cell (where the site was the same) by 0.010 eV (0.5%), and more held layers by 0.11 eV (5.8%), where the percentages are of those energies' mean size.", "method": "Plane-wave PAW DFT. rev-vdW-DF2 made the structures and vibrations, from starts that learned potentials proposed, and r²SCAN+rVV10, optB88-vdW and RPBE are single points on those structures. optB88-vdW is close kin to rev-vdW-DF2, so their agreement shows little, and RPBE has no dispersion, so it binds large fragments too weakly. A star marks what is adsorbed. Each fragment is alone in its cell on a clean face, where a film that grows is crowded and rough. Energies are electronic, with no zero-point energy unless they say so. The slab is Mo30Si24, with its lowest 21 atoms held, in a cell of 1.01 nm² by 25 Å, with a dipole correction. Its k-mesh is 2×2 shifted for structures and 3×3 for energies, which are extrapolated from a Gaussian smearing of 0.2 eV. Each energy had a search for lower electronic states. rev-vdW-DF2's also tested for a magnet, and the other methods have spin only where it found one. Free molecules and solids were relaxed in rev-vdW-DF2 too, in cells and meshes of their own, and each method has one cutoff for them and the slab. Atoms count as bonded within 1.22 times the sum of their covalent radii plus 0.1 Å, and hollows of different stacking aren't told apart. Wavenumbers are with the slab held still, so by the reduced mass the stretch of a bond to one of its atoms is too low, by up to about half where that atom is much the lighter.", "search": "The learned potential PET-MAD relaxed 112 starts, which were made by bringing the free molecule down onto the face, so a form that lies behind a barrier isn't among them. It then tried 96 changes to the lowest. Another learned potential relaxed 144 more starts. DFT relaxed 5 of the proposed structures.", "known_errors": ["Against 9 binding energies of H, O and small molecules on Ru, Rh and Ir, derived from measurements, the mean absolute error was 0.33 eV (29% of the mean size) in rev-vdW-DF2, 0.49 (43%) in r²SCAN+rVV10, 0.33 (29%) in optB88-vdW and 0.29 (25%) in RPBE. In rev-vdW-DF2, all of them were too strong. RPBE's error is mostly that of NH₃ and two alkanes, which it binds too weakly or not at all. In rev-vdW-DF2, 7 differences between them of over 0.2 eV (0.61 on average) were 25% off, and 100% had the right sign. So rev-vdW-DF2 missed our pass mark (0.2 eV and 25%, with differences under 50% off and 85% right in sign). Trends between faces are barely tested. No measured case had a halogen, a precursor or a large ligand, or was on Mo or a compound.", "A random 75 early fragments were searched again, about three times as hard and from another seed. In rev-vdW-DF2 that found a state over 0.1 eV lower (3% of a mean formation energy) in 6 of them, by at most 0.8 eV. The larger ones among them had had about 50 to 65 starts on PET-MAD, where later ones have 112."], "adsorption_energy_eV": {"reaction": "SiCl2F2(g) → SiCl2F2*", "rev-vdW-DF2": -0.34, "r²SCAN+rVV10": -0.37, "optB88-vdW": -0.44, "RPBE": 0.18, "range": "0.62 eV, 186% of their mean size (0.10 eV without RPBE)", "signs": "differ, but only by RPBE's"}, "formation_energy_eV": {"reaction": "2 HF(g) + SiH4(g) + 2 HCl(g) → SiCl2F2* + 4 H2(g)", "rev-vdW-DF2": -4.47, "r²SCAN+rVV10": -4.79, "optB88-vdW": -4.73, "RPBE": -3.51, "range": "1.28 eV, 29% of their mean size (0.32 eV without RPBE)", "signs": "agree"}, "desorption": {"about": "Whole, by detailed balance with an ideal gas, assuming that every collision sticks with no barrier, on 15 sites a nm². It may react sooner. The adsorbate's atoms vibrate harmonically on a rigid slab, with imaginary modes and those under 50 cm⁻¹ raised to that, which understates the entropy of what is loosely bound.", "°C": [200, 300, 400], "rev-vdW-DF2_zero_point_change_on_adsorbing_eV": 0.02, "free_energy_of_adsorption_at_10_Pa_eV": {"rev-vdW-DF2": [0.86, 1.1, 1.33], "r²SCAN+rVV10": [0.83, 1.07, 1.3], "optB88-vdW": [0.76, 1.0, 1.23]}, "log10_rate_constant_per_s": {"rev-vdW-DF2": [13.0, 13.5, 13.7], "r²SCAN+rVV10": [12.7, 13.2, 13.5], "optB88-vdW": [12.0, 12.6, 13.0], "range": [1.0, 0.9, 0.7]}, "unbound_at_this_structure_or_too_weakly_bound_for_a_rate_in": ["RPBE"]}, "in_rev-vdW-DF2": {"bonded": "no bond to the slab", "bonds_to_the_slab_Å": "none, and the nearest contact is 3.48 Å", "own_bonds_Å": {"F1–Si2": 1.58, "Si2–F3": 1.58, "Si2–Cl4": 2.02, "Si2–Cl5": 2.02}, "bader_charge_e": -0.06, "bader_charges_e": {"F1": -0.83, "Si2": 3.11, "F3": -0.85, "Cl4": -0.74, "Cl5": -0.74}, "work_function_eV": {"clean": 4.92, "with_it": 4.97}, "largest_move_of_a_slab_atom_Å": 0.01, "wavenumbers_cm-1": "5 12 15 31 32 37 163 195 257 293 305 490 618 867 943", "poses_and_their_eV_above_it_on_the_structures_mesh": [["no bond to the slab", 0.0], ["no bond to the slab", 0.05]], "structure_Å": "F1 0.00 0.00 5.12; Si2 -0.01 -0.01 3.54; F3 0.63 1.36 3.05; Cl4 1.12 -1.55 2.87; Cl5 -1.92 -0.12 2.88"}, "run_times": ["a search for a fragment's poses with the learned potential PET-MAD (59 atoms): 742 s on 16 vCPUs (Intel Xeon).", "relaxations with a learned potential, and not DFT (59 atoms): 21 s on one shared H100.", "rev-vdW-DF2 relaxation of a slab, 6 runs (54 to 59 atoms): 20 to 418 s each on 16 vCPUs (AMD EPYC, Intel Xeon).", "rev-vdW-DF2 single point on a slab, with a search for lower electronic states, 3 runs (54 to 59 atoms): 17 to 172 s each on 16 vCPUs (AMD EPYC, Intel Xeon).", "r²SCAN+rVV10 single point on a slab, with a search for lower electronic states, 2 runs (54 to 59 atoms): 51 to 171 s each on 16 vCPUs (AMD EPYC, Intel Xeon).", "optB88-vdW single point on a slab, with a search for lower electronic states, 2 runs (54 to 59 atoms): 41 to 62 s each on 16 vCPUs (Intel Xeon).", "RPBE single point on a slab, with a search for lower electronic states, 2 runs (54 to 59 atoms): 41 to 48 s each on 16 vCPUs (Intel Xeon).", "rev-vdW-DF2 force constants of an adsorbate by finite differences in the DFT code (59 atoms): 495 s on 16 vCPUs (Intel Xeon)."]}